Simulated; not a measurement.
{"formula": "Y4AlSb", "space_group": "F-43m", "property": "Bader charges", "method": {"name": "r²SCAN, with Bader's analysis of the density", "program": "our DFT code", "known_error": "In our tests on over 100 crystals, our DFT code's and VASP's mean charges of an element differed by 0.01 e in the median, and by about 0.3 e at most, in perchlorates, where our DFT code's match a calculation with all the electrons."}, "notes": ["Sites are numbered by element in the order of the structure's list, and are given only where an element's atoms differ by 0.05 e or more.", "A Bader charge is not an oxidation state: in a salt it's usually smaller, and in an alloy it also counts how the atoms share the space.", "Our own script averages the atoms' charges, and gives any maximum of the density on a bond between two like atoms of a non-metal or metalloid to those atoms.", "Electrons between the atoms, as in an electride, count as an atom's unless the density has a maximum there.", "The values leave out spin–orbit coupling."], "caution": "The crystal's structure or ground state is in some doubt; see the notes after the results.", "values": {"mean_charges_e": {"Y": 1.07, "Al": -2.1, "Sb": -2.13}, "charges_of_unlike_sites_e": {"Y1": 1.21, "Y2": 0.82, "Y3": 1.22}, "mean_basin_volumes_Å3": {"Y": 22.8, "Al": 38.3, "Sb": 40.8}, "electrons_outside_the_atoms_per_formula_unit": 0.03}, "structure": {"cell": {"a": 13.976}, "sites": [["Y", "16e", 0.1232, 0.1232, 0.1232], ["Y", "24f", 0.3125, 0, 0], ["Y", "24g", 0.5568, 0.25, 0.25], ["Al", "16e", 0.3418, 0.3418, 0.3418], ["Sb", "16e", 0.9002, 0.9002, 0.9002]], "relaxed_in": "r²SCAN", "starting_structure": "a calculated one from the Alexandria database"}, "ground_state": {"method": "r²SCAN", "program": "our DFT code", "energy_above_hull_meV_per_atom": 75, "magnetic_order": "ferromagnetic", "kind_of_order_is_decided_in_this_method": false}, "notes_on_the_results": {"notes": ["The density has maxima away from the nuclei, whose 0.03 electrons per formula unit belong to no atom.", "The remaining notes are on the crystal's structure and ground state.", "The magnetic order is undecided, since the lowest states are too close to rank with confidence. DFT often gives a metal weak moments that the real one lacks, so this one's may not be real."]}, "run_times": {"this_property": ["Our DFT code, r²SCAN single point with Bader charges (24 atoms, 128 k-points, spin-polarised): 93 s on 16 vCPUs (Intel Xeon)."]}}